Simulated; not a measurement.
{"formula": "NaCrSeS", "space_group": "R3m", "property": "phonon spectrum", "method": {"name": "harmonic phonons by finite displacements in r²SCAN", "program": "The DFT code for the forces and phonopy 4.13 for the interpolation, with our own scripts for the force constants and sums", "known_error": "In our tests of r²SCAN on magnetic insulators, mostly with a U, the highest optical frequency at Γ, without any longitudinal shift, was typically 1% from the measured one and at worst 35% (17 crystals), and the entropy, which lacks the spins' part, up to 22% too low (4)."}, "notes": ["The force constants are from frozen waves at 8 distinct wavevectors, on a superlattice that is at least 14 Å across.", "The LO–TO splitting is from Born charges and ε∞ found by perturbation theory with PBEsol+U, on the crystal as relaxed in PBEsol+U, with a U of 2.8 eV on Cr, so the longitudinal modes and the highest frequency are less sure than the rest.", "The optical frequencies at Γ are without the shift of the longitudinal modes.", "The sums over the modes are given whether or not the crystal survives to each temperature, and leave out anharmonicity, thermal expansion and the spins' part.", "An instability between the calculated wavevectors could be missed, as could a weak one to a uniform strain.", "The Debye temperature is that of a Debye spectrum with the same mean frequency, and can lie far from the usual one, which rests on the sound waves.", "The dispersion's lines are in the reciprocal axes of the conventional cell, and run from Γ up to the wave that doubles the primitive cell. A point with * is interpolated, which is least sure for the lowest branches, and can make a real mode imaginary. At ζ = 0 the longitudinal modes have their shift for that direction.", "Wavevectors q are in the reciprocal axes of the conventional cell.", "The remaining notes are on the crystal's structure and ground state.", "r²SCAN can choose the wrong magnetic order, or give one to a crystal that really has none."], "caution": "The crystal's structure or ground state is in some doubt; see the notes after the results.", "values": {"has_imaginary_modes": false, "highest_frequency_cm-1": 337, "optical_frequencies_at_gamma_cm-1": [136, 136, 190, 191, 191, 242, 274, 274, 321], "highest_longitudinal_frequency_at_gamma_cm-1": 331, "frequencies_at_zone_boundary_cm-1": {"q = (0, 0, 3/2)": [51, 51, 86, 119, 119, 186, 196, 196, 267, 274, 274, 337], "q = (0, 1/2, 1)": [111, 111, 149, 151, 177, 181, 200, 227, 242, 260, 280, 305], "q = (1/2, 0, 1/2)": [121, 132, 138, 151, 162, 187, 205, 230, 242, 259, 275, 303]}, "dispersion_cm-1": {"(ζ, 0, 0)": {"ζ = 0": [0, 0, 0, 136, 142, 190, 191, 191, 242, 274, 310, 321], "ζ = 3/8*": [114, 116, 133, 145, 164, 181, 205, 225, 245, 261, 270, 314], "ζ = 3/4": [72, 81, 118, 142, 166, 184, 196, 221, 232, 266, 287, 308], "ζ = 9/8*": [61, 65, 83, 121, 141, 178, 198, 207, 247, 271, 295, 324], "ζ = 3/2": [111, 111, 149, 151, 177, 181, 200, 227, 242, 260, 280, 305]}, "(ζ, ζ, 0)": {"ζ = 0": [0, 0, 0, 136, 142, 190, 191, 191, 242, 274, 310, 321], "ζ = 1/6*": [80, 107, 134, 143, 157, 169, 206, 225, 235, 266, 284, 312], "ζ = 1/4": [110, 133, 142, 159, 173, 180, 221, 222, 235, 268, 275, 290], "ζ = 1/3*": [129, 140, 143, 162, 174, 179, 221, 234, 235, 268, 270, 282], "ζ = 1/2": [111, 111, 149, 151, 177, 181, 200, 227, 242, 260, 280, 305]}, "(0, 0, ζ)": {"ζ = 0": [0, 0, 0, 136, 136, 191, 191, 223, 250, 274, 274, 331], "ζ = 3/8*": [18, 18, 30, 134, 134, 192, 192, 216, 254, 274, 274, 332], "ζ = 3/4*": [34, 34, 57, 128, 128, 194, 194, 204, 261, 274, 274, 334], "ζ = 9/8*": [46, 46, 77, 122, 122, 191, 196, 196, 265, 274, 274, 336], "ζ = 3/2": [51, 51, 86, 119, 119, 186, 196, 196, 267, 274, 274, 337]}}, "density_of_states": {"bin_width_cm-1": 20, "percent_of_modes": [0, 0, 1, 3, 3, 7, 10, 11, 12, 4, 7, 13, 3, 14, 5, 5, 1]}, "mean_frequency_cm-1": 195, "mean_frequency_by_element_cm-1": {"Na": 162, "Cr": 224, "Se": 152, "S": 242}, "debye_temperature_of_the_mean_frequency_K": 374, "widest_gap_cm-1": 0, "zero_point_energy_meV_per_atom": 36.3, "vibrational_free_energy_meV_per_atom": {"50 K": 36, "100 K": 33, "200 K": 18, "298 K": -7, "600 K": -128, "1000 K": -346}, "vibrational_entropy_J_per_K_mol_atoms": {"50 K": 1.9, "100 K": 8.1, "200 K": 20.4, "298 K": 29.3, "600 K": 46.0, "1000 K": 58.5}, "isochoric_heat_capacity_J_per_K_mol_atoms": {"50 K": 4.8, "100 K": 13.7, "200 K": 21.0, "298 K": 23.0, "600 K": 24.4, "1000 K": 24.8}, "isochoric_specific_heat_at_298_K_J_per_g_K": 0.495, "mean_on_site_force_constant_N_per_m": {"Na": 37, "Cr": 168, "Se": 121, "S": 117}, "rms_displacement_along_one_axis_at_298_K_Å": {"Na": 0.123, "Cr": 0.078, "Se": 0.083, "S": 0.084}, "rms_displacement_along_one_axis_at_0_K_Å": {"Na": 0.069, "Cr": 0.042, "Se": 0.04, "S": 0.05}, "rms_displacement_by_axis_at_298_K_Å": {"Na": {"c": 0.117, "perpendicular to c": 0.126}, "Cr": {"c": 0.085, "perpendicular to c": 0.073}, "Se": {"c": 0.086, "perpendicular to c": 0.081}, "S": {"c": 0.088, "perpendicular to c": 0.083}}}, "structure": {"cell": {"a": 3.666, "c": 19.843}, "sites": [["Na", "3a", 0, 0, 0], ["Cr", "3a", 0, 0, 0.4909], ["Se", "3a", 0, 0, 0.2284], ["S", "3a", 0, 0, 0.7606]], "relaxed_in": "r²SCAN", "starting_structure": "a calculated one from the Open Quantum Materials Database"}, "ground_state": {"method": "r²SCAN", "program": "dft", "energy_above_hull_meV_per_atom": 7, "magnetic_order": "ferromagnetic", "kind_of_order_is_decided_in_this_method": false}, "notes_on_the_results": {"notes": ["The zone's boundary is listed only where a wave doubles the cell. The softest mode there has 49% of its kinetic energy on Se, 33% on Cr and 17% on S, and moves the atoms mostly perpendicular to c.", "The spectrum has no gap wider than 6 cm⁻¹.", "The forces are those of its calculated ferromagnetic order at 0 K.", "The remaining notes are on the crystal's structure and ground state.", "The magnetic order is undecided, since the lowest states are too close to rank with confidence.", "The gap depends on the order: in r²SCAN and on the same k-points, another state, with opposed spins and no net moment, has a gap that is 0.20 eV wider.", "Without a U, the gap in r²SCAN of a compound with moments on an open d shell can be several times too narrow."]}, "run_times": {"this_property": ["r²SCAN single point, 9 runs (4 atoms, 512 k-points, spin-polarised): 29 to 60 s each on 4 vCPUs (Intel Xeon), summing to 7.5 min.", "r²SCAN single point, 48 runs (spin-polarised): from 17 s (8 atoms, 256 k-points) to 85 s (16 atoms, 128 k-points) on 16 vCPUs (Intel Xeon), summing to 35 min.", "PBEsol+U single point, 3 runs (4 atoms, spin-polarised): from 7 s (196 k-points) to 14 s (512 k-points) on 4 vCPUs (Intel Xeon), summing to 34 s.", "PBEsol+U relaxation (4 atoms, 256 k-points, spin-polarised, 5 steps): 16 s on 4 vCPUs (Intel Xeon).", "PBEsol+U single point with band energies, 4 runs (4 atoms, 500 k-points, spin-polarised): from 12 s (bands at 16 k-points) to 26 s (bands at 181 k-points) on 4 vCPUs (Intel Xeon), summing to 68 s.", "PBEsol+U DFPT permittivity and Born charges with their ground state (4 atoms, 338 k-points, further k-points of its own for the field's response, spin-polarised): 38 s on 4 vCPUs (Intel Xeon).", "phonopy, phonon spectrum and thermal properties from given force constants (4 atoms): 2 s on 4 vCPUs (Intel Xeon).", "phonopy, phonon density of states from given force constants (4 atoms): 2 s on 4 vCPUs (Intel Xeon).", "phonopy, phonon dispersion from given force constants (4 atoms): 1 s on 4 vCPUs (Intel Xeon).", "Together these used 9.9 vCPU-hours."]}}